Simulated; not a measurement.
{"formula": "Cs3InU3S8", "space_group": "R-3m", "property": "band gap", "method": {"name": "HSE06, without phonons or spin–orbit coupling", "program": "dft", "known_error": "In our tests HSE06 left no gap in two magnets that are measured to have one of about 1 eV or more."}, "notes": ["The calculation keeps the crystal's symmetry, so it could miss a gap that needs orbitals or charges to order, or atoms to pair.", "The remaining notes are on the crystal's structure and ground state.", "A partly filled 5f shell has several states in r²SCAN, and a calculation can end in one that is up to 0.1 eV per atom above the lowest, with another gap and another ranking of the magnetic orders.", "The ground state's moments on uranium are the spins alone, without the orbital moments that spin–orbit coupling brings. The real moments on uranium, and their order, may be quite different, or they may vanish.", "r²SCAN puts the filled 5f levels of uranium too high and the empty ones too low, which can close a gap, and then makes its magnetic order unreliable.", "r²SCAN+rVV10 can give a metal moments that are too large, or that the real one lacks, and can choose the wrong order."], "caution": "Some of these results are doubtful; see the notes after them.", "values": {"band_gap_eV": 0.0}, "structure": {"cell": {"a": 8.106, "c": 24.384}, "sites": [["Cs", "9d", 0.5, 0, 0.5], ["In", "3a", 0, 0, 0], ["U", "9e", 0.5, 0, 0], ["S", "6c", 0, 0, 0.2722], ["S", "18h", 0.1684, 0.8316, 0.607]], "relaxed_in": "r²SCAN+rVV10", "starting_structure": "a calculated one from the Alexandria database"}, "ground_state": {"method": "r²SCAN+rVV10", "program": "dft", "energy_above_hull_meV_per_atom": 45, "band_gap_eV": 0.0, "band_gap_with_spin_orbit_eV": 0.0, "magnetic_order": "ferromagnetic", "kind_of_order_is_decided_in_this_method": false}, "notes_on_the_results": {"notes": ["Neither spin has a gap at the Fermi level in HSE06.", "HSE06's state is the lower of two that were found with the d or f orbitals filled differently, by 3 meV per atom.", "The remaining notes are on the crystal's structure and ground state.", "The magnetic order is undecided, since the lowest states are too close to rank with confidence."]}, "run_times": {"this_property": ["HSE06 single point with band energies (15 atoms, 50 k-points, bands at 4 k-points, spin-polarised): 54 min on 16 vCPUs (Intel Xeon).", "HSE06 single point with band energies (15 atoms, 50 k-points, bands at 4 k-points, spin-polarised): 47 min on 32 vCPUs (Intel Xeon).", "PBEsol+U single point, 9 runs (15 atoms, 9 k-points, spin-polarised): 16 s to 7.7 min each on 4 vCPUs (Intel Xeon), summing to 33 min.", "PBEsol+U search for the lowest filling of the orbitals (15 atoms, 9 k-points, spin-polarised, light settings): 36 s on 4 vCPUs (Intel Xeon).", "HSE06 single point with band energies, with its SCF unconverged, 4 runs (15 atoms, 50 k-points, bands at 4 k-points, spin-polarised): 3.0 to 6.3 min each on 32 vCPUs (Intel Xeon), summing to 18 min.", "Together these used 51 vCPU-hours."]}}